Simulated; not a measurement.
{"formula": "Ba2MgAl2", "space_group": "C2/m", "property": "electric field gradients and quadrupole couplings", "method": {"name": "r²SCAN", "program": "dft", "known_error": "In our tests on 74 crystals, 83 quadrupole couplings of various elements lay typically 10% from the measured ones, and within 25% four times in five, though small ones can be far off."}, "notes": ["The gradients are for atoms at rest. Vzz is the tensor's principal value of largest size. A coupling is the size of eQVzz/h, for the isotope's tabulated quadrupole moment Q (Stone, IAEA, INDC(NDS)-0833, 2021). A site's number counts its element's sites in the structure's order."], "caution": "Some of these results are doubtful; see the notes after them.", "values": {"sites": {"Ba1": {"Vzz_1e21_V_per_m2": 3.76, "asymmetry": 0.22, "isotope": "137Ba", "quadrupole_coupling_size_MHz": 21.4, "highest_NQR_line_MHz": 10.8}, "Ba2": {"Vzz_1e21_V_per_m2": 9.13, "asymmetry": 0.18, "isotope": "137Ba", "quadrupole_coupling_size_MHz": 52.1, "highest_NQR_line_MHz": 26.2}, "Mg": {"Vzz_1e21_V_per_m2": 0.62, "asymmetry": 0.18, "isotope": "25Mg", "quadrupole_coupling_size_MHz": 3.0, "highest_NQR_line_MHz": 0.893}, "Al1": {"Vzz_1e21_V_per_m2": -1.34, "asymmetry": 0.14, "Vzz_axis": "towards a neighbouring Al", "isotope": "27Al", "quadrupole_coupling_size_MHz": 4.74, "highest_NQR_line_MHz": 1.42}, "Al2": {"Vzz_1e21_V_per_m2": -2.08, "asymmetry": 0.88, "Vzz_axis": "towards a neighbouring Al", "isotope": "27Al", "quadrupole_coupling_size_MHz": 7.39, "highest_NQR_line_MHz": 1.99}}}, "structure": {"cell": {"a": 11.767, "b": 5.327, "c": 12.001, "beta": 115.68}, "sites": [["Ba", "4i", 0.0907, 0, 0.383], ["Ba", "4i", 0.3134, 0, 0.8267], ["Mg", "4i", 0.359, 0, 0.1364], ["Al", "4i", 0.0786, 0, 0.9477], ["Al", "4i", 0.4008, 0, 0.3968]], "relaxed_in": "r²SCAN", "starting_structure": "a calculated one from the Alexandria database"}, "ground_state": {"method": "r²SCAN", "program": "dft", "energy_above_hull_meV_per_atom": 67, "magnetic_order": "none"}, "notes_on_the_results": {"notes": ["By Löwdin's projections, Al1's p orbital along the axis of Vzz holds 0.86 electrons, and the two across it 0.89 each on average; Al2's p orbital along the axis of Vzz holds 0.90 electrons, and the two across it 0.79 each on average. These counts move charge from anions to cations, so they compare only between sites with like neighbours, and to about 0.03 electron. In our tests an imbalance of under 0.2 electron followed the gradient poorly.", "At Ba1, Ba2 and Mg, a coarser mesh of k-points may change the gradient by up to a quarter, or by 0.04 × 10²¹ V/m² where it is small.", "Where the asymmetry is near 1, Vzz's sign and axis say little."]}, "run_times": {"this_property": ["r²SCAN single point with electric field gradients, 2 runs (10 atoms): 16 s (576 k-points) and 26 s (1,200 k-points) on 16 vCPUs (AMD EPYC).", "r²SCAN single point (10 atoms, 288 k-points): 11 s on 16 vCPUs (AMD EPYC).", "Together these used 14 vCPU-minutes."]}}